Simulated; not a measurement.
{"material": "P4/mmm MnIr(112) on Fm-3m YP(100)", "family": "joints between two conductors", "design": {"substrate": "YP", "film": "MnIr", "fit": 1}, "method": "One abrupt interface between two stoichiometric slabs in vacuum, at 0 K, with the film strained to the substrate. Indices are on the axes of each space group's standard setting. Each crystal was relaxed beforehand in r²SCAN+rVV10 in VASP. The learned potential PET-MAD ranked its faces and endings, and with D3 chose the arrangement, and but for magnetic metals and some other magnets set the film's thinning and inner displacements and each slab's far face, which DFT holds as they are. r²SCAN+rVV10 in our DFT code (PAW, 480 eV, dipole correction) relaxed up to 6 Å on each side of the interface, and the same atoms of each slab alone, for up to three pairs of endings. The values are those of the pair with the highest work of separation less the cost of its two cuts, which is the potential's less what the bare slabs gain in DFT.", "check_against_measurements": {"summary": "The works were compared with published values for 30 pairs. The 6 pairs of solid elements, whose values rest on estimated surface energies, were 0.27 J/m² off (root mean square), but the 24 of a metal on a carbide, nitride or boride, mostly measured as liquid drops and then raised by 28% (the median by which the solid metals' calculated surface energies exceed their liquids' measured surface tensions), were 1.3 J/m² too high on average, and their differences hardly beat predicting none (1.15 against 1.26 J/m²). The work functions of 41 faces, nearly all of elements, were 0.31 eV off, and 0.11 eV too low on average. Works between other compounds, and the distance, are unchecked. About a fifth of the library was added after this comparison: most of its magnets, ordered alloys and semimetals, every crystal of over 24 atoms, and those with Pr, Nd or a noble gas.", "properties": {"work of separation": {"bar": "missed, with an error in a change of 1.18 J/m², against a bar of 0.45 and 1.44 for predicting no change", "least_change_taken_as_resolved": "1.45 J/m²"}, "contact potential": {"bar": "missed, with an error in a change of 0.41 eV, against a bar of 0.30 and 0.82 for predicting no change", "least_change_taken_as_resolved": "0.45 eV"}}}, "warnings": ["r²SCAN often makes a magnetic metal's moments too large, as it may MnIr's.", "Nothing tests how far the two crystals would react in time, or whether this interface could be grown. Other faces, endings or oxygen contents can give very different values."], "caution": "Some of these results are doubtful; see the notes after them.", "substrate": {"formula": "YP", "space_group": "Fm-3m", "lattice_lengths_A": [5.67, 5.67, 5.67], "face": "(100)", "cells_in_the_ending": 1, "outer_planes_before_relaxing": "YP, YP at 2.8 Å", "on_the_relaxed_bare_face": "each element's outermost atom lies at a depth of 0.0 Å for P and 0.1 Å for Y", "bare_work_function_eV": 4.03}, "film": {"formula": "MnIr", "space_group": "P4/mmm", "lattice_lengths_A": [2.728, 2.728, 3.598], "face": "(112)", "cells_in_the_ending": 1, "outer_planes_before_relaxing": "MnIr, MnIr at 1.3 Å, MnIr at 2.6 Å", "on_the_relaxed_bare_face": "each element's outermost atom lies at a depth of 0.0 Å for Mn and 0.2 Å for Ir", "note": "The lattice lengths are the unstrained crystal's, and the bare levels the strained film's.", "bare_work_function_eV": 4.34}, "fit": "3 cells of MnIr(112) on 4 of YP(100), with [1-10] along [011], in 64.3 Å² and 94 atoms; the film is strained by +3.9% and +1.3% in the plane and −2.9% along its normal", "values": {"work_of_separation_J_per_m2": 2.81, "shortest_distance_across_A": 2.28, "contact_potential_eV": 0.31}, "standard_errors": {"contact_potential_eV": 0.11}, "definitions": {"work_of_separation_J_per_m2": "The energy to part the interface into two relaxed slabs, with the film still strained.", "shortest_distance_across_A": "The shortest distance between an atom of the substrate and one of the film.", "contact_potential_eV": "The film's work function less the substrate's, on the bare faces that join.", "standard_errors": "Rough allowances for tied endings, a field in a slab, charge in r²SCAN's bands or a semimetal's gap on the k-mesh. They aren't statistical, and leave out the method's own error."}, "search": ["the learned potential PET-MAD, with D3's dispersion, relaxed 32 placings, and has a work of separation of 3.12 J/m² for this one", "YP ends, before relaxing and in one cell of its face, in YP, YP at 2.8 Å", "MnIr ends, before relaxing and in one cell of its face, in MnIr, MnIr at 1.3 Å, MnIr at 2.6 Å", "MnIr's (112) is (101) on the fcc-like axes that are often used for it", "the potential has no spin, and was given V in place of Mn", "in the search, magnetic MnIr kept its bulk's structure throughout"], "other_endings": [], "bonding": "shortest distance across 2.28 Å (Ir–P, the film's atom first); contacts within 1.17 times their covalent radii and 0.7 Å of both atoms' shortest: Ir–P 4.7 per nm² at 2.28–2.39 Å, Mn–P 4.7 per nm² at 2.31–2.45 Å, Ir–Y 9.3 per nm² at 2.98–3.37 Å, Mn–Y 9.3 per nm² at 3.11–3.49 Å", "magnetism": ["bulk MnIr is antiferromagnetic, with 3.4 µB on Mn, which came lowest from 6 collinear starts in VASP's r²SCAN before it was relaxed, by 252 meV for each magnetic atom; longer and non-collinear orders weren't tried, and the real crystal's may differ", "in our DFT code's spheres, which differ from VASP's, its magnetic atoms nearest the interface have 3.4 to 3.6 µB on Mn, against 4.0 µB on Mn at the bare face; inside the slab they have 3.4 to 3.5 µB on Mn", "MnIr's cells are counted as magnetic ones, and its slab's moments needn't cancel", "with spins started as in the bulk, the joined cell has 11.4 µB, and its parts 10.7"], "moments_of_the_structures_atoms_bohr_magnetons": [0.0, 0.0, 0.0, 0.0, -0.0, 0.0, 0.0, 0.0, -0.02, -0.03, -0.0, -0.0, -0.0, -0.0, -0.0, -0.0, -0.0, 0.0, -0.02, -0.01, -0.0, -0.0, 0.0, -0.0, 0.0, -0.0, 0.01, -0.0, 0.02, -0.01, 0.0, -0.0, 0.0, -0.0, 0.0, 0.0, -0.01, -0.0, 0.01, 0.01, 3.97, 0.02, -3.65, 0.01, 3.42, -0.0, -3.43, -0.04, 3.42, 0.05, -3.5, -0.06, 3.52, -0.02, -3.68, 0.03, 3.51, 0.01, 3.97, 0.03, -3.65, 0.01, 3.42, -0.01, -3.45, -0.04, 3.46, 0.05, -3.46, -0.03, 3.53, 0.02, -3.6, 0.09, 3.61, 0.08, 3.97, 0.02, -3.65, 0.01, 3.42, -0.0, -3.43, -0.05, 3.41, 0.04, -3.56, -0.06, 3.52, -0.01, -3.7, 0.02, 3.41, -0.04], "structure": {"cell_A": [[4.009, 0.0, 0.0], [0.0, 16.036, 0.0], [0.0, 0.0, 38.4]], "symbols": "Y P Y P Y P Y P Y P Y P Y P Y P Y P Y P Y P Y P Y P Y P Y P Y P Y P Y P Y P Y P Mn Ir Mn Ir Mn Ir Mn Ir Mn Ir Mn Ir Mn Ir Mn Ir Mn Ir Mn Ir Mn Ir Mn Ir Mn Ir Mn Ir Mn Ir Mn Ir Mn Ir Mn Ir Mn Ir Mn Ir Mn Ir Mn Ir Mn Ir Mn Ir Mn Ir Mn Ir Mn Ir", "substrate_atoms": 40, "positions_from_the_learned_potential_A": [[4.01, 0.0, 7.45], [2.0, 2.01, 7.33], [2.0, 2.01, 10.18], [4.01, 0.0, 10.2], [0.0, 0.0, 13.02], [2.0, 2.0, 13.02], [2.01, 2.01, 15.89], [0.0, 0.02, 15.83], [0.01, 15.9, 18.62], [2.01, 1.94, 18.84], [4.01, 4.01, 7.45], [2.0, 6.02, 7.33], [2.0, 6.02, 10.18], [4.01, 4.01, 10.2], [-0.0, 4.01, 13.02], [2.0, 6.01, 13.02], [2.01, 6.01, 15.82], [0.0, 4.0, 15.88], [0.01, 4.03, 18.77], [2.01, 6.01, 18.53], [4.01, 8.02, 7.45], [2.0, 10.03, 7.33], [2.0, 10.02, 10.18], [4.01, 8.02, 10.2], [-0.0, 8.02, 13.02], [2.0, 10.02, 13.02], [2.01, 10.01, 15.87], [0.0, 8.02, 15.87], [0.01, 8.01, 18.74], [2.01, 10.08, 18.82], [4.01, 12.03, 7.45], [2.0, 14.03, 7.33], [2.0, 14.03, 10.18], [4.01, 12.03, 10.2], [-0.0, 12.03, 13.02], [2.0, 14.03, 13.02], [2.01, 14.03, 15.81], [0.0, 12.01, 15.82], [0.01, 12.13, 18.6], [2.01, 14.02, 18.49], [2.01, 12.09, 31.07], [2.01, 14.76, 31.07], [0.01, 16.01, 29.79], [0.01, 13.33, 29.79], [2.01, 14.58, 28.51], [2.01, 11.91, 28.51], [0.01, 13.15, 27.24], [0.01, 15.82, 27.24], [2.01, 11.72, 25.96], [2.01, 14.39, 25.96], [0.01, 15.63, 24.68], [0.01, 12.96, 24.68], [2.01, 14.21, 23.4], [2.01, 11.53, 23.4], [0.01, 12.78, 22.12], [0.01, 15.45, 22.12], [2.01, 0.66, 20.85], [2.01, 14.02, 20.85], [2.01, 6.75, 31.07], [2.01, 9.42, 31.07], [0.01, 10.66, 29.79], [0.01, 7.99, 29.79], [2.01, 9.23, 28.51], [2.01, 6.56, 28.51], [0.01, 7.8, 27.24], [0.01, 10.48, 27.24], [2.01, 6.37, 25.96], [2.01, 9.05, 25.96], [0.01, 10.29, 24.68], [0.01, 7.62, 24.68], [2.01, 8.86, 23.4], [2.01, 6.19, 23.4], [0.01, 7.43, 22.12], [0.01, 10.1, 22.12], [2.01, 11.35, 20.85], [2.01, 8.67, 20.85], [2.01, 1.4, 31.07], [2.01, 4.07, 31.07], [0.01, 5.32, 29.79], [0.01, 2.64, 29.79], [2.01, 3.89, 28.51], [2.01, 1.21, 28.51], [0.01, 2.46, 27.24], [0.01, 5.13, 27.24], [2.01, 1.03, 25.96], [2.01, 3.7, 25.96], [0.01, 4.94, 24.68], [0.01, 2.27, 24.68], [2.01, 3.51, 23.4], [2.01, 0.84, 23.4], [0.01, 2.08, 22.12], [0.01, 4.76, 22.12], [2.01, 6.0, 20.85], [2.01, 3.33, 20.85]], "relaxed_positions_A": [[4.01, 0.0, 7.45], [2.0, 2.01, 7.33], [2.0, 2.01, 10.18], [4.01, 0.0, 10.2], [0.0, 0.0, 13.02], [2.0, 2.0, 13.02], [2.0, 2.0, 15.87], [0.0, 0.01, 15.88], [0.0, 15.92, 18.7], [2.0, 1.98, 18.86], [4.01, 4.01, 7.45], [2.0, 6.02, 7.33], [2.0, 6.02, 10.18], [4.01, 4.01, 10.2], [0.0, 4.01, 13.02], [2.0, 6.01, 13.02], [2.0, 6.0, 15.8], [0.0, 3.99, 15.88], [0.0, 4.07, 18.74], [2.0, 6.04, 18.52], [4.01, 8.02, 7.45], [2.0, 10.03, 7.33], [2.0, 10.02, 10.18], [4.01, 8.02, 10.2], [0.0, 8.02, 13.02], [2.0, 10.02, 13.02], [2.0, 10.02, 15.84], [0.0, 8.03, 15.86], [0.0, 8.0, 18.66], [2.0, 10.05, 18.85], [4.01, 12.03, 7.45], [2.0, 14.03, 7.33], [2.0, 14.03, 10.18], [4.01, 12.03, 10.2], [0.0, 12.03, 13.02], [2.0, 14.03, 13.02], [2.0, 14.03, 15.81], [0.0, 12.0, 15.85], [0.0, 12.08, 18.62], [2.0, 13.98, 18.5], [2.01, 12.19, 31.11], [2.01, 14.86, 31.11], [0.0, 16.1, 29.83], [0.0, 13.43, 29.83], [2.01, 14.67, 28.55], [2.01, 12.0, 28.55], [0.0, 13.24, 27.28], [0.0, 15.92, 27.28], [2.01, 11.82, 26.0], [2.01, 14.49, 26.0], [0.0, 15.71, 24.66], [0.0, 13.04, 24.68], [2.01, 14.27, 23.4], [2.01, 11.61, 23.42], [0.0, 12.82, 22.03], [0.0, 15.48, 22.03], [2.01, 0.71, 20.94], [2.01, 14.11, 20.78], [2.01, 6.84, 31.11], [2.01, 9.52, 31.11], [0.0, 10.76, 29.83], [0.0, 8.09, 29.83], [2.01, 9.33, 28.55], [2.01, 6.66, 28.55], [0.0, 7.9, 27.28], [0.0, 10.57, 27.28], [2.01, 6.47, 26.0], [2.01, 9.14, 26.0], [0.0, 10.37, 24.66], [0.0, 7.69, 24.68], [2.01, 8.92, 23.42], [2.01, 6.26, 23.37], [0.0, 7.48, 22.05], [0.0, 10.15, 22.08], [2.01, 11.37, 20.92], [2.01, 8.75, 20.85], [2.01, 1.5, 31.11], [2.01, 4.17, 31.11], [0.0, 5.41, 29.83], [0.0, 2.74, 29.83], [2.01, 3.98, 28.55], [2.01, 1.31, 28.55], [0.0, 2.55, 27.28], [0.0, 5.23, 27.28], [2.01, 1.12, 26.0], [2.01, 3.8, 26.0], [0.0, 5.02, 24.65], [0.0, 2.34, 24.7], [2.01, 3.59, 23.4], [2.01, 0.9, 23.43], [0.0, 2.11, 22.1], [0.0, 4.77, 22.02], [2.01, 6.04, 20.83], [2.01, 3.34, 20.82]], "largest_force_eV_per_A": 0.032}, "notes_on_the_results": {"warnings": ["YP has few states at its Fermi level, which its faces, strain or doping can therefore move, and it's calculated without spin–orbit coupling. On this k-mesh its slab shows a gap of 0.22 eV, within which that level is unsure, and the standard errors allow half of it."]}, "run_times": ["structure search with the learned potential PET-MAD and D3 (94 atoms): 106 s on 16 vCPUs (AMD EPYC).", "r²SCAN+rVV10 relaxation of a slab in our DFT code, 3 runs (40 to 94 atoms): 34 to 795 s each on 16 vCPUs (AMD EPYC).", "r²SCAN+rVV10 single point of a slab in our DFT code (94 atoms): 298 s on 60 vCPUs (Intel Xeon).", "r²SCAN+rVV10 single point of a slab in our DFT code, 2 runs (40 to 54 atoms): 45 to 90 s each on 16 vCPUs (AMD EPYC, Intel Xeon)."]}